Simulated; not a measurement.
{"formula": "LiAgCuCl4", "space_group": "Imma", "property": "Bader charges", "method": {"name": "r²SCAN+U (U = 3 eV on Cu), with Bader's analysis of the density", "program": "our DFT code", "known_error": "In our tests on over 100 crystals, our DFT code's and VASP's mean charges of an element differed by 0.01 e in the median, and by about 0.3 e at most, in perchlorates, where our DFT code's match a calculation with all the electrons."}, "notes": ["A Bader charge is not an oxidation state: in a salt it's usually smaller, and in an alloy it also counts how the atoms share the space.", "Our own script averages the atoms' charges, and gives any maximum of the density on a bond between two like atoms of a non-metal or metalloid to those atoms.", "The remaining notes are on the crystal's structure and ground state.", "In our tests on five chlorides and bromides, the gap in r²SCAN with a U was up to 1.5 eV too narrow.", "r²SCAN+U can choose the wrong magnetic order, or give one to a crystal that really has none.", "Where Cu is beyond divalent, the gap and the moments can be false: r²SCAN with a U gave both to LaCuO₃, whose films are paramagnetic metals (Wang et al., arXiv:2504.07369, 2025)."], "structure": {"cell": {"a": 7.693, "b": 7.761, "c": 9.922}, "sites": [["Li", "4c", 0.25, 0.25, 0.25], ["Ag", "4e", 0, 0.25, 0.639], ["Cu", "4a", 0, 0, 0], ["Cl", "8h", 0, 0.029, 0.2275], ["Cl", "8i", 0.2207, 0.25, -0.0025]], "relaxed_in": "r²SCAN+U (U = 3 eV on Cu)", "starting_structure": "a calculated one from the Alexandria database"}, "values": {"mean_charges_e": {"Li": 0.91, "Ag": 0.63, "Cu": 1.03, "Cl": -0.64}, "mean_basin_volumes_Å3": {"Li": 3.7, "Ag": 22.9, "Cu": 11.0, "Cl": 27.6}}, "ground_state": {"method": "r²SCAN+U", "program": "our DFT code", "energy_above_hull_meV_per_atom": 35, "magnetic_order": "antiferromagnetic"}, "run_times": {"this_property": ["Our DFT code, r²SCAN+U single point with Bader charges (28 atoms, 64 k-points, spin-polarised): 81 s on 16 vCPUs (Intel Xeon)."]}}